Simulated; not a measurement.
{"formula": "Fe2P2O7", "space_group": "P-1", "property": "infrared spectrum", "method": {"name": "PBEsol+U (U = 3.5 eV on Fe), from the harmonic vibrations at Γ and the Born charges", "program": "dft", "known_error": "In our tests of r²SCAN on 200 measured infrared and Raman lines of 41 crystals, half of the frequencies were within 1.6% and nine in ten within 7%, soft ones worst, but no intensity was compared with a measurement; none of those tests was in PBEsol+U."}, "notes": ["By symmetry, the optical modes are 15Ag, seen in Raman spectra alone; and 15Au, seen in infrared spectra alone.", "The remaining notes are on the crystal's structure and ground state.", "In our tests on oxides, the gap in r²SCAN with a U missed measured ones by 0.5 eV on average, and was about as often too wide as too narrow.", "r²SCAN+U can choose the wrong magnetic order, or give one to a crystal that really has none."], "caution": "Some of these results are doubtful; see the notes after them.", "values": {"infrared_active_lines": 15, "strongest_line_cm-1": 1046, "its_intensity_km_per_mol": 2238, "total_intensity_km_per_mol": 9119, "highest_polar_longitudinal_frequency_cm-1": 1185, "lines": [{"frequency_cm-1": 61, "symmetry": "Au", "relative_intensity": 3, "raman_active": false, "kinetic_energy": "O 75%, Fe 20%", "motion": "bends P₂O₇ groups"}, {"frequency_cm-1": 182, "symmetry": "Au", "relative_intensity": 13, "raman_active": false, "kinetic_energy": "Fe 50%, O 41%"}, {"frequency_cm-1": 243, "symmetry": "Au", "relative_intensity": 16, "raman_active": false, "kinetic_energy": "Fe 48%, O 41%", "motion": "stretches Fe–O"}, {"frequency_cm-1": 331, "symmetry": "Au", "relative_intensity": 17, "raman_active": false, "kinetic_energy": "O 53%, Fe 38%", "motion": "stretches Fe–O"}, {"frequency_cm-1": 497, "symmetry": "Au", "relative_intensity": 46, "raman_active": false, "kinetic_energy": "O 68%, P 30%", "motion": "bends P₂O₇ groups"}, {"frequency_cm-1": 544, "symmetry": "Au", "relative_intensity": 13, "raman_active": false, "kinetic_energy": "O 80%, P 20%", "motion": "bends P₂O₇ groups"}, {"frequency_cm-1": 912, "symmetry": "Au", "relative_intensity": 40, "raman_active": false, "kinetic_energy": "O 89%", "motion": "stretches P–O"}, {"frequency_cm-1": 1024, "symmetry": "Au", "relative_intensity": 94, "raman_active": false, "kinetic_energy": "O 58%, P 42%", "motion": "stretches P–O antisymmetrically"}, {"frequency_cm-1": 1046, "symmetry": "Au", "relative_intensity": 100, "raman_active": false, "kinetic_energy": "O 58%, P 42%", "motion": "stretches P–O antisymmetrically"}, {"frequency_cm-1": 1083, "symmetry": "Au", "relative_intensity": 46, "raman_active": false, "kinetic_energy": "O 93%", "motion": "stretches P–O antisymmetrically"}], "all_absorbing_lines_cm-1": [61, 120, 182, 197, 243, 331, 393, 458, 489, 497, 544, 912, 1024, 1046, 1083], "their_relative_intensities": [3, 2, 13, 3, 16, 17, 6, 4, 4, 46, 13, 40, 94, 100, 46]}, "structure": {"cell": {"a": 4.503, "b": 5.253, "c": 5.525, "alpha": 103.7, "beta": 97.93, "gamma": 99.09}, "sites": [["Fe", "2i", 0.4826, 0.318, 0.6991], ["P", "2i", 0.0914, 0.784, 0.7868], ["O", "1a", 0, 0, 0], ["O", "2i", 0.2126, 0.3812, 0.3699], ["O", "2i", 0.2757, 0.9351, 0.6355], ["O", "2i", 0.2786, 0.6223, 0.9195]], "relaxed_in": "r²SCAN+U (U = 2.5 eV on Fe)", "starting_structure": "a measured one from the Crystallography Open Database"}, "ground_state": {"method": "r²SCAN+U", "program": "dft", "energy_above_hull_meV_per_atom": 0, "magnetic_order": "antiferromagnetic"}, "notes_on_the_results": {"notes": ["Perturbation theory here doesn't take r²SCAN+U with spin, so the crystal was relaxed again in PBEsol+U, with a U of 3.5 eV on Fe. These results are for that crystal, and the structure that is given is the one from which it began. The new cell is 0.1% smaller, and its gap on the k-mesh is 3.28 eV.", "The second strongest line, at 1024 cm⁻¹, is 94% as strong as the strongest, so a small error could make them change places.", "The Born charges, as means over directions and each element's atoms, are 2.45 for Fe, 4.02 for P and −1.85 for O.", "The lines are at their harmonic, transverse frequencies. Stability away from Γ wasn't calculated. Only some are described one by one, mostly the strongest. Intensities are areas, averaged over directions and for a mole of the formula as it's written. A relative one has the largest as 100. Only the main shares of the kinetic energy are given. A line with no motion named may still stretch bonds."]}, "run_times": {"this_property": ["PBEsol+U single point, 4 runs (22 atoms, spin-polarised): from 8 s (24 k-points, light settings) to 38 s (40 k-points) on 4 vCPUs (Intel Xeon), summing to 83 s.", "PBEsol+U single point (22 atoms, 180 k-points, spin-polarised): 64 s on 16 vCPUs (AMD EPYC).", "PBEsol+U search for the lowest filling of the orbitals, 2 runs (22 atoms, 16 k-points, spin-polarised, light settings): 8 to 65 s each on 4 vCPUs (Intel Xeon).", "PBEsol+U relaxation (22 atoms, 40 k-points, spin-polarised, 9 steps): 1.8 min on 16 vCPUs (AMD EPYC).", "PBEsol+U single point with band energies, 2 runs (22 atoms, 180 k-points, spin-polarised): 20 s (bands at 37 k-points) and 35 s (bands at 147 k-points) on 16 vCPUs (AMD EPYC).", "PBEsol+U DFPT Γ-point phonons, permittivity and Born charges with their ground state (22 atoms, 40 k-points, spin-polarised): 24 min on 16 vCPUs (AMD EPYC).", "Together these used 7.7 vCPU-hours."]}}